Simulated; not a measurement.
{"formula": "HgC4N3H5Cl2", "space_group": "P2_1/m", "property": "lattice thermal conductivity", "of": {"temperature_K": 300}, "method": {"name": "the phonons' Boltzmann equation with three-phonon, four-phonon and isotope scattering, and wave-like tunnelling between branches, on forces from r²SCAN+rVV10", "program": "The DFT code, phono3py 4.13 and FourPhonon 1.3, with our own scripts for the force constants", "known_error": "In our tests near 300 K, some in PBEsol, crystals that were too anharmonic for this method or had imaginary modes came out at 0.3 to 4 times the measured value."}, "notes": ["Wavevectors q are in the reciprocal axes of the conventional cell.", "The values leave out spin–orbit coupling.", "The remaining notes are on the crystal's structure and ground state.", "The gap in r²SCAN+rVV10 is typically 20 to 30% too narrow, by our tests."], "caution": "Some of these results are doubtful; see the notes after them.", "structure": {"cell": {"a": 3.756, "b": 13.801, "c": 7.025, "beta": 96.64}, "sites": [["Hg", "2a", 0, 0, 0], ["C", "2e", 0.0674, 0.25, 0.083], ["C", "2e", 0.8635, 0.25, 0.4391], ["C", "4f", 0.0861, 0.6646, 0.6581], ["N", "2e", 0.1791, 0.25, 0.9094], ["N", "4f", 0.012, 0.1636, 0.1656], ["H", "2e", 0.7842, 0.25, 0.582], ["H", "4f", 0.128, 0.5946, 0.5943], ["H", "4f", 0.2663, 0.1872, 0.8559], ["Cl", "4f", 0.4781, 0.555, 0.2532]], "relaxed_in": "r²SCAN+rVV10", "starting_structure": "a measured one from the Crystallography Open Database"}, "values": {"conductivity_W_per_m_K": null}, "ground_state": {"method": "r²SCAN+rVV10", "program": "dft", "energy_above_hull_meV_per_atom": 184, "magnetic_order": "none"}, "notes_on_the_results": {"notes": ["The conductivity isn't settled, since the calculation gives its phonons a mean width of 20.0% of their frequencies, counting none as over 100%, which is too wide for the method, whose limit is 8%. That width may be the method's error, since the crystal has stiff bonds, with phonons up to 3532 cm⁻¹, and where such bonds swing, as in a molecular ion, this method can overstate four-phonon scattering. Without four-phonon scattering, whose calculated rates are unsure once they are so high, the mean width would be 6.8%. The fitted force constants give no imaginary phonon.", "The mesh of phonons is too coarse for it. Much of the heat would pass by tunnelling between modes, which this method overestimates in a crystal of weakly bound layers, chains or molecules. The solution itself came to 1.39 W/(m K), as a mean over directions. That and the figures below may be far off, and count as no values. In our tests, crystals that were too anharmonic mostly came out at 0.4 to 0.9 times their measured conductivities, but CuI at 4 times. The force constants were fitted to the forces in 70 randomly displaced supercells, with Born charges found by perturbation theory with r²SCAN.", "By direction, the solution came to 0.75 W/(m K) along a, 1.48 along b and 2.09 along c, and its principal values are 0.40, 1.48 and 2.29. The lowest lies 19° from the normal to b and c. The lowest isn't settled, since much of it is tunnelling between modes, which this method overestimates across weakly bound layers or chains. The middle principal value, 1.48, may be too high, since 83% of it is tunnelling between modes, which this method overestimates across weakly bound chains or molecules.", "The heat capacity is 1.66 MJ/(m³ K). In displacements as large as classical thermal motion's, the cubic forces are 13% of the harmonic ones. The strongest bonds set that figure, which says little of a loosely held atom. Over all the modes, most of which carry little heat, the phonons' widths are on average 20.0% of their frequencies, and would be 6.8% without four-phonon scattering. Four-phonon collisions make 29% of the scattering of those that carry the heat.", "Half of the heat is carried by phonons below 29 cm⁻¹, and nine tenths below 109, in a spectrum that reaches 3532 and whose widest gap runs from 1670 to 3171. Half is carried by free paths of over 3.4 nm, in modes that hold 1.3% of the heat capacity. Half is carried by phonons that are faster than 1.4 km/s, and half by those that live longer than 2.4 ps. These medians follow whichever modes still carry the heat, so more scattering can raise them.", "By frequency, in steps of 20 cm⁻¹ from zero, the shares of the heat are 23, 45, 14, 3, 4, 3, 3 and 1%, with 4% above 160. By branch, counted from the lowest at each wavevector, the first 6 carry 18, 20, 16, 15, 9 and 5%, and the other 84 together 18%.", "These are the 8 modes with the largest shares of the heat on this mesh of 165 wavevectors, each with its number of equivalent wavevectors, its frequency, speed and lifetime, and their joint share: branch 3 at q = (1/11, 0, 0), ×2, 23 cm⁻¹, 2.7 km/s, 6.3 ps, 4.7%; branch 4 at q = (0, 0, 1/5), ×2, 27 cm⁻¹, 2.5 km/s, 5.9 ps, 4.5%; branch 2 at q = (0, 1/3, 0), ×2, 14 cm⁻¹, 1.8 km/s, 11 ps, 4.2%; branch 2 at q = (0, 0, 1/5), ×2, 15 cm⁻¹, 1.2 km/s, 16 ps, 3.1%; branch 2 at q = (1/11, 1/3, 0), ×4, 22 cm⁻¹, 1.8 km/s, 4.6 ps, 2.7%; branch 1 at q = (1/11, 1/3, 0), ×4, 13 cm⁻¹, 1.6 km/s, 5.2 ps, 2.5%; branch 1 at q = (1/11, 0, −1/5), ×2, 17 cm⁻¹, 1.5 km/s, 10 ps, 2.5%; branch 4 at q = (0, 1/3, 0), ×2, 26 cm⁻¹, 2.0 km/s, 5.2 ps, 2.2%. The modes nearest Γ also stand for the longer waves that the mesh misses, so their shares, and those of the lowest frequencies, depend on the mesh. The four-phonon rates are sampled at random, so the lifetime and share of a mode that is scattered mostly that way can be far off.", "It would be 10% higher without four-phonon scattering, the same with one isotope of each element, and the same by relaxation times, which treat every collision as resisting the flow. Tunnelling between modes gives 83% of it, or 1.2 W/(m K), which is left out of the shares of the heat above. Our own correction for the longest sound waves, which phono3py's mesh samples poorly, gives 3% of the conductivity. In grains of 100 nm, whose walls scatter every phonon, it is 1.37 W/(m K), or 99% as much. That includes 1.2 W/(m K) of tunnelling, which was calculated again with the walls' scattering added to the modes' widths. Of the heat in those grains, tunnelling aside, half is carried below 30 cm⁻¹ and nine tenths below 114, and the lowest three branches carry 53%. Tunnelling isn't calculated again for the mean values without four-phonon scattering and with one isotope of each element, but is held at 1.2 W/(m K).", "By the fitted force constants, the lowest optical mode at Γ is 19 cm⁻¹, with 73% of its kinetic energy on Hg and 21% on Cl; and the lowest mode of the waves that double the cell, at q = (0, 1/2, 0), is 13 cm⁻¹, with 63% of its kinetic energy on Hg and 21% on Cl. Under 40 cm⁻¹ the fit can be off by tens of cm⁻¹, and can hide a weak instability. A mode can be low because its atoms are heavy, so these shares needn't show which atom is held most loosely.", "At 300 K its phonons are strongly damped. Heat then also shifts their frequencies, which is left out, and can change the value by a third or more. The widths and the four-phonon share may be too high, and the conductivity too low, since the crystal has stiff bonds, with phonons up to 3532 cm⁻¹, and where such bonds swing, as in a molecular ion, this method can overstate four-phonon scattering. Hydrogen's zero-point motion is large, and its effect on the force constants is left out. In our test, r²SCAN gave LiH 1.5 times its measured conductivity, and NaH 3 times a pressed pellet's.", "In its harmonic spectrum, by frozen waves, a mode at Γ or on the zone's boundary is too soft, beside the calculation's noise, to be sure of its frequency or that it's real."]}, "run_times": {"this_property": ["Drawing of randomly displaced supercells: 2 s on 4 vCPUs (AMD EPYC).", "r²SCAN+rVV10 single point, 74 runs: from 7 s (150 atoms, 2 k-points) to 21 s (150 atoms, 6 k-points) on 16 vCPUs (AMD EPYC), summing to 14 min.", "r²SCAN DFPT permittivity and Born charges with their ground state (30 atoms, 40 k-points, further k-points of its own for the field's response): 23 s on 16 vCPUs (AMD EPYC).", "phono3py and FourPhonon, phonon Boltzmann transport with three-phonon scattering and randomly sampled four-phonon processes, after a fit of force constants to given forces (30 atoms, 165 three-phonon q-points): 8.8 min on 16 vCPUs (AMD EPYC).", "Together these used 6.2 vCPU-hours."]}}